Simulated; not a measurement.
{"formula": "Ho5Au2Sb", "space_group": "I4/mcm", "property": "plasma frequency and Fermi velocity", "method": {"name": "r²SCAN", "program": "Our DFT code and BoltzTraP2 26.3.1", "known_error": "In our tests on 28 metals, its plasma frequencies missed the measured ones by 13% in the median and were mostly too high, most of all in the magnets Fe and FeSn, at 1.7 and 2.6 times the measured."}, "notes": ["BoltzTraP2 interpolated the bands from 2266 irreducible k-points. The sums over the Fermi surface are at 300 K, without spin–orbit coupling. The plasma frequency is Drude's, unscreened. All electrons are taken to have one mean free path λ, which isn't calculated. Correlations that make electrons heavier are left out.", "The remaining notes are on the crystal's structure and ground state.", "Ho is calculated as trivalent, with its 4f electrons held in the core, so their moment and levels are left out. Its PAW file is pslibrary's, regenerated with an added f projector that was set by agreement with VASP.", "The ground state's values with spin–orbit coupling are our DFT code's without it, plus the changes that VASP finds in r²SCAN, since our DFT code can't add it with our PAW files that hold 4f electrons in the core."], "values": {"plasma_frequency_eV": 2.26, "rms_fermi_velocity_1e5_m_per_s": 2.57, "resistivity_times_mean_free_path_1e-16_ohm_m2": 26.8, "lowest_plasma_frequency_eV": 2.04, "highest_plasma_frequency_eV": 2.64, "resistivity_times_mean_free_path_along_best_axis_1e-16_ohm_m2": 21.2, "resistivity_times_mean_free_path_along_worst_axis_1e-16_ohm_m2": 30.8}, "structure": {"cell": {"a": 8.001, "c": 12.876}, "sites": [["Ho", "4c", 0, 0, 0], ["Ho", "16l", 0.1553, 0.6553, 0.142], ["Au", "8h", 0.3627, 0.8627, 0], ["Sb", "4a", 0, 0, 0.25]], "relaxed_in": "r²SCAN", "starting_structure": "a calculated one from the Materials Project"}, "ground_state": {"method": "r²SCAN", "program": "our DFT code", "energy_above_hull_meV_per_atom": 10, "magnetic_order_without_4f_moments": "none"}, "notes_on_the_results": {"notes": ["The plasma frequency is 2.04 eV in the ab plane and 2.64 along c, with a root mean square of 2.26. On their own k-mesh, these sums have 0.76 states per eV and atom at the Fermi level.", "The resistivity times λ is 30.8 × 10⁻¹⁶ Ω m² in the ab plane and 21.2 along c, with a harmonic mean of 26.8."]}, "run_times": {"this_property": ["Our DFT code, r²SCAN single point with band energies, 12 runs (16 atoms, 5×5×5 k-mesh): from 12 s (bands at 27 k-points) to 89 s (bands at 1,133 k-points) on 16 vCPUs (AMD EPYC), summing to 9.3 min.", "BoltzTraP2, band interpolation and Boltzmann transport, 6 runs (16 atoms): from 3 s (9 bands, 27 irreducible k-points) to 48 s (10 bands, 2,266 irreducible k-points) on 4 vCPUs (AMD EPYC), summing to 71 s.", "Together these used 2.5 vCPU-hours."]}}